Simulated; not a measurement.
{"formula": "Li2AgTcCl8", "space_group": "C2/m", "property": "Bader charges", "method": {"name": "r²SCAN, with Bader's analysis of the density", "program": "our DFT code", "known_error": "In our tests on over 100 crystals, our DFT code's and VASP's mean charges of an element differed by 0.01 e in the median, and by about 0.3 e at most, in perchlorates, where our DFT code's match a calculation with all the electrons."}, "notes": ["Sites are numbered by element in the order of the structure's list, and are given only where an element's atoms differ by 0.05 e or more.", "A Bader charge is not an oxidation state: in a salt it's usually smaller, and in an alloy it also counts how the atoms share the space.", "Our own script averages the atoms' charges, and gives any maximum of the density on a bond between two like atoms of a non-metal or metalloid to those atoms.", "The remaining notes are on the crystal's structure and ground state.", "r²SCAN can choose the wrong magnetic order, or give one to a crystal that really has none."], "caution": "The crystal's structure or ground state is in some doubt; see the notes after the results.", "values": {"mean_charges_e": {"Li": 0.92, "Ag": 0.84, "Tc": 1.74, "Cl": -0.55}, "charges_of_unlike_sites_e": {"Cl1": -0.62, "Cl2": -0.6, "Cl3": -0.44, "Cl4": -0.55}, "mean_basin_volumes_Å3": {"Li": 3.9, "Ag": 17.7, "Tc": 12.3, "Cl": 30.5}}, "structure": {"cell": {"a": 9.332, "b": 7.897, "c": 7.707, "beta": 95.07}, "sites": [["Li", "4i", 0.4577, 0, 0.7514], ["Ag", "2a", 0, 0, 0], ["Tc", "2c", 0, 0, 0.5], ["Cl", "4g", 0, 0.3047, 0], ["Cl", "4h", 0, 0.2999, 0.5], ["Cl", "4i", 0.1654, 0, 0.288], ["Cl", "4i", 0.1893, 0, 0.7233]], "relaxed_in": "r²SCAN", "starting_structure": "a calculated one from the Alexandria database"}, "ground_state": {"method": "r²SCAN", "program": "our DFT code", "energy_above_hull_meV_per_atom": 41, "magnetic_order": "antiferromagnetic"}, "notes_on_the_results": {"notes": ["The remaining notes are on the crystal's structure and ground state.", "Without a U, the gap in r²SCAN of a compound with moments on an open d shell can be several times too narrow."]}, "run_times": {"this_property": ["Our DFT code, r²SCAN single point with Bader charges (24 atoms, 72 k-points, spin-polarised): 22 s on 16 vCPUs (AMD EPYC)."]}}